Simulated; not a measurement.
{"formula": "SrMg3SiN4", "space_group": "I4_1/a", "property": "a calculation that gave no result", "of": "relaxed structure and ground state", "method": {"name": "OFR2", "program": "VASP 6.6.1", "in_general": "The crystal is relaxed with density functional theory in VASP, a plane-wave PAW code, using OFR2, a meta-GGA functional that takes the density's Laplacian in place of the orbitals' kinetic energy, with spin. DFT starts from a learned potential's guess (PET-MAD or PET-OMat) where that lies near the starting structure, and from the starting structure too where the guess goes far. A few collinear magnetic orders are tried wherever a moment survives, and the relaxation keeps the starting symmetry unless such an order lowers it. All this is at 0 K, for perfectly ordered crystals, without zero-point energy, spin–orbit coupling, a Hubbard U or long-range dispersion forces. VASP gives the energies, forces and stresses, and our own optimiser moves the atoms and the cell, with the stress corrected for the finite cutoff. In our tests 14 of 17 magnets with up to four atoms gave a result, for 4 to 38 core-hours each, and most larger ones hadn't after three hours on 16 CPUs. Its stress missed its energy's slope by enough to move the volumes of elemental H, Mn and Fe by 4 to 5%, and its forces on Zr were noisy by up to 0.08 eV/Å. Two elements that it doesn't take here converged in it to energies that seem too low by over 0.1 eV per atom, and a compound could do the same."}, "notes": ["Its times may leave out other runs that it had begun."], "structure": {"relaxed_in": null, "starting_structure": "a measured one from the Crystallography Open Database", "before_relaxation": {"space_group": "I4_1/a", "origin_choice": 2, "cell": {"a": 11.495, "c": 13.512}, "sites": [["Sr", "16f", 0.2409, 0.0068, 0.3196], ["Mg", "16f", 0.0063, 0.3931, 0.8193], ["Mg", "16f", 0.0213, 0.4104, 0.5607], ["Mg", "16f", 0.0249, 0.4056, 0.0623], ["Si", "16f", 0.0331, 0.4247, 0.3075], ["N", "16f", 0.0473, 0.0947, 0.4196], ["N", "16f", 0.0554, 0.0783, 0.1985], ["N", "16f", 0.0786, 0.0765, 0.6862], ["N", "16f", 0.0904, 0.0852, 0.9469]]}}, "notes_on_the_results": {"notes": ["The electrons did not reach self-consistency."]}, "run_times": {"this_calculation": ["The learned potential PET-MAD, first guess at the structure, which DFT may not use (72 atoms): 14 s on 4 vCPUs (AMD EPYC).", "VASP, OFR2 single point, with its SCF unconverged, 2 runs (72 atoms, 2×2×2 k-mesh, spin-polarised, light settings): 73 to 77 min each on 16 vCPUs (AMD EPYC).", "VASP, check of an input that wasn't run, unfinished: 3 s on 16 vCPUs (AMD EPYC).", "Together these used 40 vCPU-hours."]}}